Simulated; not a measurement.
{"what": "The passage of one Ni atom through monolayer 1T-TiS₂ with two S vacancies, one in each face and as close as they can be.", "series": ["Metals through monolayer 1T-TiS₂ with two S vacancies, one in each face and as close as they can be (the metal changes)", "Ni through openings in monolayer 1T-TiS₂ (the opening changes)", "Ni through sheets with two chalcogen vacancies, one in each face and as close as they can be (the sheet changes)"], "method": "Plane-wave PAW DFT in our DFT code, with a smooth cutoff about 480 eV, Gaussian smearing of 0.05 eV, a dipole correction and a search for lower electronic states at each minimum and top. Structures, and every value that names no other method, are from r²SCAN+rVV10 on a shifted 2×2 k-mesh, at its own lattice constant. The values of HSE06+rVV10, rev-vdW-DF2, RPBE are single points at those structures, and not their own minima or saddles. HSE06's rVV10 has our DFT code's own fitted damping. RPBE has no dispersion. Each value under energies includes the change that r²SCAN+rVV10 gave on a shifted 4×4 k-mesh. The periodic cell is neutral, with one guest, and the sheet free-standing, with no substrate, metal film or field. Energies are static, with no zero-point or thermal terms, and with collinear spin and no spin–orbit coupling.", "search": "The learned potential PET-MAD-S 1.6 proposed the structures: it dropped the atom on up to ten spots of each face (or of one, where they're alike) and put it at 16 random places in the sheet, all within 3.2 Å of the defect's middle, and relaxed 7 ways through, of which 1 had its minima relaxed in DFT. The minima and tops given here were then relaxed in r²SCAN+rVV10, with every atom free and the cell fixed, the tops by a climbing elastic band. The atom was also dropped into the widest channel, and straight over the potential's best landing, in r²SCAN+rVV10 itself. The path is the lowest over all those hops, which may be joined through copies by symmetry. Hops that looked far lower than the highest weren't climbed. No path was tried on which the atom stays behind in place of one of the sheet's, so a lower route may exist.", "lab_check": "The barriers are unchecked, as we found no measured one for a metal's passage through a known opening. Against related measurements, mostly on supported sheets or bulk crystals, r²SCAN+rVV10 missed two of our marks. Taking a top under the free atom's energy plus 0.3 eV as passable, it gave 4 of 5 reported outcomes (3 of them inferred with DFT's help), but not the only one that was blocked, Au at bilayer silica. For K on graphene it gave a binding 46% (0.46 eV) stronger, and a height just over 7% lower, than those on graphite, against marks of 25% and 7%. It met our marks on 6 bond lengths in graphene's holes (1.2% off on average; 4 are EXAFS fits of N-doped carbon powders) and on adatoms' sites and magnetism (5 of 6 right, but not Co's site).", "known_errors": "The search can miss a lower path or minimum. A second one, with other random starts and twice the effort, moved 5 of 58 random cases' barriers by over 0.1 eV: one down by 0.4 eV (53%), and four up by 8 to 14%. Another learned potential led DFT to a barrier over 0.1 eV lower in 2 of 27 (by 4 to 5%), and to such a deeper minimum in 1 of 28 (by 7% of its binding). Cells about twice as large moved 10 barriers by 0.05 eV on average (1.5% of their mean, but 45% of the smallest), and their binding energies by up to 7%, though the cases that depend most on the k-mesh weren't among them. In 4 cases VASP, on the same structures, differed by up to 0.02 eV in the barrier (at most 8%) and up to 0.13 eV in the binding energy (29% of that one).", "definitions": "A minimum counts if the guest has pulled none of the sheet's atoms from its place and lies within 4.0 Å of the defect's axis, or else only where no other was found. A landing is the lowest such one that an atom dropped from that side relaxed into, which can lie within the sheet, or at which the proposed paths stopped at over 1.9 Å from the middle on that side, if the way from there has the same top. A barrier is the path's top over that landing, so it leaves out the energy to get away again afterwards. The binding energy is the free atom's and the empty sheet's, less that of the deepest minimum that counts, which needn't lie on the path. A height is over the sheet's middle plane, as that lies about the atom. The solid metal is fcc Ni.", "empty_sheet": {"cell": "Ti16S30", "unstrained_lattice_constant_A": 3.411, "faces_are_alike": true, "widest_straight_channel_radius_to_the_nuclei_A": 2.22, "cell_moment_muB": {"r²SCAN+rVV10": 4.0, "HSE06+rVV10": 4.0, "rev-vdW-DF2": 3.29, "RPBE": 3.78}, "work_function_of_the_upper_face_eV": 5.61, "about": "This is the lowest form that was found from starts near the plain cut. One whose atoms have hopped to other sites could be lower.", "largest_move_as_the_opening_relaxed_A": 0.51}, "free_atom_moment_muB": {"r²SCAN+rVV10": 2.0, "HSE06+rVV10": 2.0, "rev-vdW-DF2": 2.0, "RPBE": 2.0}, "outcome": "A trap lies on the path, out of which the atom has to climb about 1.7 eV in r²SCAN+rVV10, more than the barrier from above. In its deepest minimum the guest has opened a bond of the sheet, and pushed one S 2.6 Å from its site. That minimum still counts, as each atom keeps at least half of its bonds.", "energies": {"barrier_from_above_eV": {"r²SCAN+rVV10": 1.13, "HSE06+rVV10": 0.7, "rev-vdW-DF2": 1.07, "RPBE": 0.99}, "top_over_the_free_atom_eV": {"r²SCAN+rVV10": -3.11, "HSE06+rVV10": -2.53, "rev-vdW-DF2": -3.37, "RPBE": -2.7}, "top_over_the_deepest_minimum_eV": {"r²SCAN+rVV10": 1.75, "HSE06+rVV10": 1.45, "rev-vdW-DF2": 1.59, "RPBE": 1.49}, "top_over_the_solid_metal_eV": {"r²SCAN+rVV10": 1.74}, "deepest_minimum_over_an_adatom_on_the_perfect_sheet_eV": {"HSE06+rVV10": -0.45, "rev-vdW-DF2": -0.18, "RPBE": -0.19}, "top_over_an_adatom_on_the_perfect_sheet_eV": {"r²SCAN+rVV10": 1.52, "HSE06+rVV10": 1.0, "rev-vdW-DF2": 1.41, "RPBE": 1.3}}, "landing_from_above": {"height_A": 1.88, "nearest_neighbours_A": {"S": [2.07, 2.15, 2.16], "Ti": [2.56, 2.66, 2.73]}, "guest_hirshfeld_moment_muB": 0.03, "guest_bader_charge_e": 0.31, "largest_move_of_a_sheet_atom_A": 0.19, "cell_moment_muB": {"r²SCAN+rVV10": 4.0, "HSE06+rVV10": 4.0, "rev-vdW-DF2": 3.26, "RPBE": 3.69}, "work_function_of_the_upper_face_eV": 5.39}, "deepest_minimum": {"height_A": 1.3, "nearest_neighbours_A": {"S": [2.07, 2.1, 2.15], "Ti": [2.52, 2.57, 2.66]}, "guest_hirshfeld_moment_muB": 0.01, "guest_bader_charge_e": 0.16, "sheet_bonds_opened": ["S–Ti from 2.51 to 4.21 Å"], "sheet_bonds_made": ["S–Ti from 4.42 to 2.48 Å"], "largest_move_of_a_sheet_atom_A": 2.59, "cell_moment_muB": {"r²SCAN+rVV10": 4.0, "HSE06+rVV10": 0.0, "rev-vdW-DF2": 3.36, "RPBE": 3.88}, "about_the_moments": "On so coarse a k-mesh a hybrid can give a sheet with little or no gap a false moment.", "work_function_of_the_upper_face_eV": 5.49}, "top_of_the_path": {"height_A": 2.24, "nearest_neighbours_A": {"S": [2.12, 2.14], "Ti": [2.3]}, "guest_hirshfeld_moment_muB": 0.03, "guest_bader_charge_e": 0.37, "sheet_bonds_opened": ["S–Ti from 2.51 to 4.26 Å"], "sheet_bonds_made": ["S–Ti from 4.42 to 2.46 Å"], "largest_move_of_a_sheet_atom_A": 2.72, "cell_moment_muB": {"r²SCAN+rVV10": 4.0, "HSE06+rVV10": 2.0, "rev-vdW-DF2": 3.19, "RPBE": 3.64}, "about_the_moments": "On so coarse a k-mesh a hybrid can give a sheet with little or no gap a false moment.", "work_function_of_the_upper_face_eV": 5.2, "energy_of_bending_the_sheet_alone_eV": -0.1}, "path": {"about": "From above to below, in r²SCAN+rVV10, without the finer mesh. Energies count from the landing from above, and the images' include the smearing's entropy.", "steps": [{"minimum_eV": 0.0, "height_A": 1.88, "nearest_neighbours_A": {"S": [2.07, 2.15, 2.16], "Ti": [2.56, 2.66, 2.73]}}, {"hop": "climbed", "top_eV": 1.13, "images_height_A": [1.88, 1.9, 1.91, 1.91, 2.36, 2.28, 2.24, 1.96, 1.3], "images_eV": [0.0, 0.19, -0.17, -0.18, 0.83, 1.01, 1.13, 0.36, -0.61], "images_cell_moment_muB": [4.0, 4.0, 4.0, 4.0, 4.0, 4.0, 4.0, 4.0, 4.0], "its_dips_relaxed": [{"minimum_eV": -0.19, "height_A": 1.9, "nearest_neighbours_A": {"S": [2.07, 2.18, 2.18], "Ti": [2.46, 2.76, 2.76]}}]}, {"minimum_eV": -0.61, "height_A": 1.3, "nearest_neighbours_A": {"S": [2.07, 2.1, 2.15], "Ti": [2.52, 2.57, 2.66]}}, {"hop": "climbed", "top_eV": 1.13, "images_height_A": [1.3, 1.64, 2.06, 2.24, 2.26], "images_eV": [-0.61, -0.4, 0.71, 1.13, 0.92], "images_cell_moment_muB": [4.0, 4.0, 4.0, 4.0, 4.0]}, {"minimum_eV": 0.92, "height_A": 2.26, "nearest_neighbours_A": {"S": [2.22, 2.22, 2.22], "Ti": [2.25]}}, {"hop": "climbed", "top_eV": 1.13, "images_height_A": [2.26, 2.24, 2.08, 1.68, 1.3], "images_eV": [0.92, 1.13, 0.82, -0.34, -0.61], "images_cell_moment_muB": [4.0, 4.0, 4.0, 4.0, 4.0]}, {"minimum_eV": -0.61, "height_A": 1.3, "nearest_neighbours_A": {"S": [2.07, 2.1, 2.15], "Ti": [2.52, 2.57, 2.66]}}, {"hop": "climbed", "top_eV": 0.8, "images_height_A": [1.3, 0.91, 0.63, 0.52, 0.49, -0.24, -0.86, -1.3], "images_eV": [-0.61, -0.58, -0.4, 0.27, 0.8, -0.04, -0.56, -0.61], "images_cell_moment_muB": [4.0, 4.0, 4.0, 4.0, 4.0, 4.0, 4.0, 4.0]}, {"minimum_eV": -0.61, "height_A": -1.3, "nearest_neighbours_A": {"S": [2.07, 2.1, 2.15], "Ti": [2.53, 2.57, 2.66]}}, {"hop": "climbed", "top_eV": 0.62, "images_height_A": [-1.3, -0.89, -1.08, -1.43, -1.82, -1.74, -1.82], "images_eV": [-0.61, -0.56, 0.18, 0.53, 0.62, 0.03, -0.11], "images_cell_moment_muB": [4.0, 4.0, 4.0, 4.0, 4.0, 4.0, 4.0]}, {"minimum_eV": -0.11, "height_A": -1.82, "nearest_neighbours_A": {"S": [2.13, 2.13, 2.18], "Ti": [2.6, 2.6, 2.79]}}, {"hop": "climbed", "top_eV": 0.62, "images_height_A": [-1.82, -1.74, -1.82, -1.53, -1.25, -0.82, -0.78, -0.93, -1.3], "images_eV": [-0.11, 0.01, 0.62, 0.5, 0.53, 0.3, -0.39, -0.58, -0.61], "images_cell_moment_muB": [4.0, 4.0, 4.0, 4.0, 4.0, 4.0, 4.0, 4.0, 4.0]}, {"minimum_eV": -0.61, "height_A": -1.3, "nearest_neighbours_A": {"S": [2.07, 2.1, 2.15], "Ti": [2.52, 2.57, 2.66]}}, {"hop": "a copy of another by symmetry", "top_eV": 1.13, "images_height_A": [-1.3, -1.96, -2.24, -2.28, -2.36, -1.91, -1.91, -1.9, -1.88], "images_eV": [-0.61, 0.36, 1.13, 1.01, 0.83, -0.18, -0.17, 0.19, 0.0], "images_cell_moment_muB": [4.0, 4.0, 4.0, 4.0, 4.0, 4.0, 4.0, 4.0, 4.0], "its_dips_relaxed": [{"minimum_eV": -0.19, "height_A": -1.9, "nearest_neighbours_A": {"S": [2.07, 2.18, 2.18], "Ti": [2.46, 2.76, 2.76]}}]}, {"minimum_eV": 0.0, "height_A": -1.88, "nearest_neighbours_A": {"S": [2.07, 2.15, 2.16], "Ti": [2.56, 2.66, 2.73]}}], "crosses_this_far_from_the_axis_A": 0.7}, "structures": {"about": "Cartesian positions in Å, from r²SCAN+rVV10, of the guest and of 24 of the sheet's atoms about its way.", "cell": [[13.645, 0.0, 0.0], [-6.822, 11.817, 0.0], [0.0, 0.0, 17.0]], "empty": ["Ti -1.10 1.92 0.00", "Ti -2.64 4.57 0.00", "S -0.89 3.58 1.48", "S -2.65 2.56 -1.48", "Ti 1.10 -1.92 0.00", "S 2.65 -2.56 1.48", "S 0.89 -3.58 -1.48", "Ti 2.85 1.65 -0.14", "S 4.23 0.52 1.38", "S 2.38 -0.47 -1.25", "Ti 0.89 4.48 -0.01", "S 2.57 3.41 1.38", "S 0.79 2.30 -1.25", "S -0.85 5.42 -1.43", "Ti 4.32 -1.47 -0.01", "S 4.38 2.52 -1.50", "S 2.58 5.40 -1.44", "Ti -4.32 1.47 0.01", "S -2.38 0.47 1.25", "S -4.23 -0.52 -1.38", "S -4.27 3.44 1.43", "Ti -2.85 -1.65 0.14", "S -0.79 -2.30 1.25", "S -2.57 -3.41 -1.38"], "landing_from_above": ["Ni -2.64 2.48 1.88", "Ti -1.06 1.89 -0.04", "Ti -2.62 4.54 0.08", "S -0.81 3.56 1.52", "S -2.66 2.55 -1.46", "Ti 1.11 -1.93 -0.03", "S 2.64 -2.55 1.47", "S 0.91 -3.60 -1.50", "Ti 2.84 1.65 -0.18", "S 4.21 0.53 1.37", "S 2.39 -0.46 -1.27", "Ti 0.90 4.50 -0.04", "S 2.57 3.41 1.35", "S 0.81 2.34 -1.31", "S -0.88 5.42 -1.40", "Ti 4.32 -1.47 -0.01", "S 4.39 2.52 -1.52", "S 2.57 5.41 -1.46", "Ti -4.31 1.45 0.07", "S -2.33 0.43 1.30", "S -4.24 -0.50 -1.36", "S -4.41 3.51 1.54", "Ti -2.86 -1.66 0.12", "S -0.79 -2.29 1.20", "S -2.59 -3.40 -1.40"], "deepest_minimum": ["Ni 0.90 2.56 1.41", "Ti -1.40 1.75 0.60", "Ti -2.64 4.58 -0.03", "S -0.91 3.68 1.73", "S -2.41 2.40 -1.29", "Ti 1.15 -1.66 -0.12", "S 2.67 -2.46 1.30", "S 0.89 -3.41 -1.59", "Ti 2.84 1.42 -0.02", "S 4.34 0.46 1.33", "S 2.62 -0.43 -1.54", "Ti 0.91 4.78 0.20", "S 2.75 3.50 1.40", "S 0.59 0.61 0.69", "S -0.75 5.35 -1.36", "Ti 4.37 -1.49 -0.23", "S 4.25 2.50 -1.52", "S 2.51 5.41 -1.41", "Ti -4.41 1.49 -0.03", "S -2.85 0.40 1.64", "S -4.18 -0.48 -1.41", "S -4.31 3.52 1.35", "Ti -2.84 -1.60 0.17", "S -0.77 -2.30 1.15", "S -2.57 -3.33 -1.45"], "top_of_the_path": ["Ni -0.15 1.86 2.36", "Ti -1.26 1.67 0.36", "Ti -2.60 4.53 -0.05", "S -0.89 3.67 1.54", "S -2.46 2.46 -1.41", "Ti 1.13 -1.66 0.03", "S 2.69 -2.49 1.38", "S 0.87 -3.38 -1.50", "Ti 2.92 1.39 -0.02", "S 4.39 0.46 1.35", "S 2.53 -0.45 -1.49", "Ti 0.88 4.81 0.15", "S 2.51 3.40 1.22", "S 0.76 0.62 0.88", "S -0.78 5.38 -1.41", "Ti 4.38 -1.50 -0.20", "S 4.27 2.50 -1.54", "S 2.51 5.44 -1.44", "Ti -4.38 1.51 -0.06", "S -2.74 0.47 1.54", "S -4.17 -0.48 -1.42", "S -4.31 3.50 1.34", "Ti -2.84 -1.60 0.17", "S -0.81 -2.32 1.25", "S -2.55 -3.33 -1.42"]}, "run_times": ["relaxation with r²SCAN+rVV10 in our DFT code (3 atoms): 6 s on 8 vCPUs (AMD EPYC).", "starting structures, relaxed by the learned potential PET-MAD-S 1.6 (46 atoms): 52 s on 4 vCPUs (AMD EPYC).", "r²SCAN+rVV10 relaxations in our DFT code, with searches for lower electronic states, 29 runs (46 to 47 atoms): 158 to 1,175 s each on 16 vCPUs (AMD EPYC, Intel Xeon).", "a search for resting places and paths, by the learned potential PET-MAD-S 1.6 (47 atoms): 938 s on 8 vCPUs (AMD EPYC).", "r²SCAN+rVV10 climbing elastic band in our DFT code, with a search for lower electronic states at its top, 6 runs (47 atoms): 917 to 1,709 s each on 16 vCPUs (AMD EPYC).", "single points in our DFT code, with searches for lower electronic states, by r²SCAN+rVV10, rev-vdW-DF2, RPBE, 5 runs (1 to 47 atoms): 107 to 2,062 s each on 16 vCPUs (AMD EPYC, Intel Xeon).", "HSE06+rVV10 single point in our DFT code, started from r²SCAN+rVV10's, with searches for lower electronic states, 5 runs (1 to 47 atoms): 30 to 117 s each on one H200.", "single points in our DFT code, with searches for lower electronic states, by r²SCAN+rVV10 (46 atoms): 210 s on 16 vCPUs (AMD EPYC).", "r²SCAN+rVV10 relaxation of the solid metal in our DFT code (1 atoms): 8 s on 8 vCPUs (AMD EPYC)."]}